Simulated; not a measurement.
{"formula": "Sr3Si2As4", "space_group": "C2/c", "property": "dielectric response", "method": {"name": "r²SCAN perturbation theory for the field, and r²SCAN+rVV10 finite displacements for the vibrations, at 0 K", "program": "dft", "known_error": "In our tests against measurements, in r²SCAN, electronic permittivities of main-group and closed-shell compounds were typically 4% too high (65 crystals), and static ones under 20 were 4% off (85, mostly measured at room temperature)."}, "notes": ["In our tests on crystals that have gaps under 1.5 eV and no Pb or Bi, the electronic permittivity was up to 40% off.", "The indices and the reflectance, at normal incidence, hold well below the gap and above the vibrations, and the polarisability is by Clausius and Mossotti's relation. A single permittivity is a mean over directions, and the single index and the reflectance follow from the mean electronic permittivity. The principal indices are listed lowest first, and the birefringence is their spread.", "Tensors have x along a and y in the plane of a and b, and a Born tensor is that of the atom at its site's listed position, with a row for each direction of the field. An element's sites are numbered in the structure's order.", "The listed frequencies are harmonic, at Γ and transverse, with each degenerate set given once. Stability away from Γ wasn't calculated.", "The remaining notes are on the crystal's structure and ground state.", "The gap in r²SCAN+rVV10 is typically 20 to 30% too narrow, by our tests."], "caution": "Some of these results are doubtful; see the notes after them.", "values": {"static_permittivity": 14.4, "electronic_permittivity": 8.43, "ionic_permittivity": 5.94, "refractive_index": 2.9, "principal_refractive_indices": [2.849, 2.856, 3.003], "birefringence": 0.153, "reflectance_below_the_gap": 0.238, "electronic_polarisability_Å3_per_formula_unit": 40.9, "static_permittivity_tensor": [[13.4, 0, -0.6], [0, 14.9, 0], [-0.6, 0, 14.8]], "electronic_permittivity_tensor": [[8.12, 0, 0], [0, 9.02, 0], [0, 0, 8.15]], "born_charges_e": [{"site": "Sr1", "mean": 2.47, "tensor": [[2.4, 0, 0.47], [0, 2.94, 0], [0.23, 0, 2.06]]}, {"site": "Sr2", "mean": 2.46, "tensor": [[2.3, 0, -0.26], [0, 2.65, 0], [-0.08, 0, 2.41]]}, {"site": "Sr3", "mean": 2.38, "tensor": [[2.88, 0, -0.35], [0, 1.5, 0], [-0.49, 0, 2.77]]}, {"site": "Si", "mean": 1.77, "tensor": [[1.23, 0.25, -0.13], [0.56, 2.47, -0.87], [-0.05, -0.98, 1.61]]}, {"site": "As1", "mean": -2.91, "tensor": [[-2.89, -0.57, 0.02], [-0.74, -3.47, 0.21], [0.07, 0.36, -2.39]]}, {"site": "As2", "mean": -2.51, "tensor": [[-2.14, 0.28, 0.18], [0.21, -2.55, 0.22], [0.15, 0.22, -2.85]]}], "infrared_active_frequencies_cm-1": [68, 87, 90, 95, 96, 103, 118, 119, 125, 133, 140, 143, 149, 152, 158, 163, 180, 194, 241, 355, 358, 365, 366, 475], "permittivity_that_each_adds": [0.32, 0.28, 0.26, 0.67, 0.14, 0.33, 0.14, 0.01, 0.23, 0.74, 0.0, 0.05, 0.13, 0.56, 0.21, 0.51, 0.36, 0.0, 0.3, 0.16, 0.39, 0.06, 0.07, 0.0], "other_optical_frequencies_cm-1": [57, 68, 71, 90, 95, 97, 107, 111, 116, 124, 127, 135, 142, 148, 156, 161, 162, 167, 170, 178, 203, 258, 298, 301, 392, 395, 475], "highest_polar_longitudinal_frequency_cm-1": 476}, "structure": {"cell": {"a": 9.197, "b": 16.824, "c": 7.373, "beta": 122.49}, "sites": [["Sr", "4e", 0, 0.0582, 0.25], ["Sr", "4e", 0, 0.5655, 0.25], ["Sr", "4e", 0, 0.8136, 0.25], ["Si", "8f", 0.1514, 0.3209, 0.3441], ["As", "8f", 0.245, 0.4334, 0.2523], ["As", "8f", 0.2467, 0.1968, 0.2816]], "relaxed_in": "r²SCAN+rVV10", "starting_structure": "a measured one from the Crystallography Open Database"}, "ground_state": {"method": "r²SCAN+rVV10", "program": "dft", "energy_above_hull_meV_per_atom": 0, "magnetic_order": "none"}, "notes_on_the_results": {"notes": ["The least direct gap is only 1.17 eV in r²SCAN, whose gaps are usually too narrow, so the electronic permittivity and the figures that follow from it may be too large. In our tests r²SCAN's ε∞ was 7% above measurement in GaAs, but 29% in Cu₂O, whose band edge has d states.", "Of the 5.94 that the ions add to the mean permittivity, 0.74 comes from the vibration at 133 cm⁻¹ (kinetic energy 81% Sr and 18% As), 0.67 from that at 95 cm⁻¹ (58% Sr and 34% As) and 0.56 from that at 152 cm⁻¹ (58% Sr and 38% As). The lowest vibration that adds 0.1 or more is at 68 cm⁻¹ (81% Sr and 18% As), and adds 0.32. The polar vibrations' mean frequency, weighted by what each adds and taken over inverse squares, is 121 cm⁻¹.", "The lowest optical vibration's kinetic energy is 48% As and 48% Sr, and the highest one's 98% Si.", "The structure's symmetry forbids piezoelectricity."]}, "run_times": {"this_property": ["r²SCAN+rVV10 finite-difference Γ-point phonons with their ground state (18 atoms, 48 k-points): 3.7 min on 16 vCPUs (AMD EPYC).", "r²SCAN DFPT permittivity and Born charges with their ground state (18 atoms, 48 k-points, further k-points of its own for the field's response): 6 s on one H100 GPU.", "Together these used 59 vCPU-minutes and 6 s of an H100."]}}